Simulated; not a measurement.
{"formula": "Zr4Ni2Ga5", "space_group": "P2/m", "property": "electric field gradients and quadrupole couplings", "method": {"name": "r²SCAN", "program": "our DFT code", "known_error": "In our tests on 74 crystals, 83 quadrupole couplings of various elements lay typically 10% from the measured ones, and within 25% four times in five, though small ones can be far off."}, "notes": ["The gradients are for atoms at rest. Vzz is the tensor's principal value of largest size. A coupling is the size of eQVzz/h, for the isotope's tabulated quadrupole moment Q (Stone, IAEA, INDC(NDS)-0833, 2021). A site's number counts its element's sites in the structure's order.", "The gradient at Ni is less sure than the known error says. In our repeats of gradients over 0.3 × 10²¹ V/m² that passed our other checks, our DFT code's and VASP's sizes differed by over a quarter at 17 of 48 sites of Ni and 12 of 44 of Ir, against 4% of all others."], "caution": "Some of these results are doubtful; see the notes after them.", "structure": {"cell": {"a": 6.797, "b": 3.241, "c": 8.624, "beta": 94.31}, "sites": [["Zr", "2m", 0.256, 0, 0.557], ["Zr", "2m", 0.3277, 0, 0.1306], ["Ni", "2n", 0.4302, 0.5, 0.3636], ["Ga", "1b", 0, 0.5, 0], ["Ga", "2n", 0.0542, 0.5, 0.3086], ["Ga", "2n", 0.32, 0.5, 0.8422]], "relaxed_in": "r²SCAN", "starting_structure": "a guess, made by putting other elements into a structure that a learned potential had relaxed, and scaling its cell"}, "values": {"sites": {"Zr1": {"Vzz_1e21_V_per_m2": 4.49, "asymmetry": 0.12, "isotope": "91Zr", "quadrupole_coupling_size_MHz": 19.1, "highest_NQR_line_MHz": 5.71}, "Zr2": {"Vzz_1e21_V_per_m2": -3.12, "asymmetry": 0.51, "isotope": "91Zr", "quadrupole_coupling_size_MHz": 13.3, "highest_NQR_line_MHz": 3.81}, "Ni": {"Vzz_1e21_V_per_m2": 6.04, "asymmetry": 0.5, "isotope": "61Ni", "quadrupole_coupling_size_MHz": 23.7, "highest_NQR_line_MHz": 12.3}, "Ga1": {"Vzz_1e21_V_per_m2": -9.45, "asymmetry": 0.07, "Vzz_axis": "at 62° to its shortest bond (to Ga)", "isotope": "69Ga", "quadrupole_coupling_size_MHz": 39.1, "highest_NQR_line_MHz": 19.6}, "Ga2": {"Vzz_1e21_V_per_m2": -6.54, "asymmetry": 0.27, "Vzz_axis": "at 21° to its shortest bond (to Ni)", "isotope": "69Ga", "quadrupole_coupling_size_MHz": 27.1, "highest_NQR_line_MHz": 13.7}, "Ga3": {"Vzz_1e21_V_per_m2": -5.45, "asymmetry": 0.52, "Vzz_axis": "at 26° to its shortest bond (to Ni)", "isotope": "69Ga", "quadrupole_coupling_size_MHz": 22.5, "highest_NQR_line_MHz": 11.8}}}, "ground_state": {"method": "r²SCAN", "program": "our DFT code", "energy_above_hull_meV_per_atom": 127, "magnetic_order": "none"}, "notes_on_the_results": {"notes": ["By Löwdin's projections, Ga1's p orbital along the axis of Vzz holds 0.89 electrons, and the two across it 0.68 each on average; Ga2's p orbital along the axis of Vzz holds 0.90 electrons, and the two across it 0.74 each on average; Ga3's p orbital along the axis of Vzz holds 0.88 electrons, and the two across it 0.75 each on average. These counts move charge from anions to cations, so they compare only between sites with like neighbours, and to about 0.03 electron. In our tests such counts followed large changes of a gradient, but not always those of about 10%.", "At Zr1, Zr2 and Ni, a coarser mesh of k-points may change the gradient by up to a quarter, or by 0.04 × 10²¹ V/m² where it is small."]}, "run_times": {"this_property": ["Our DFT code, r²SCAN single point with electric field gradients, 2 runs (11 atoms): 14 s (480 k-points) and 24 s (960 k-points) on 16 vCPUs (AMD EPYC).", "Our DFT code, r²SCAN single point (11 atoms, 480 k-points): 19 s on 16 vCPUs (AMD EPYC).", "Together these used 15 vCPU-minutes."]}}